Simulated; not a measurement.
{"formula": "Ca2Zn5Ge3", "space_group": "P-4m2", "property": "orbital make-up of the electronic states", "method": {"name": "r²SCAN, with Löwdin's projections of the states", "program": "our DFT code", "known_error": "In our tests on 61 crystals, our DFT code and VASP agreed within 0.05 eV on a centre and 1 point on a share nine times in ten, but another choice of orbitals often changes a share by 10 to 60% of itself, and typically moves a centre by 0.1 eV, or by 0.3 for an early metal's d and 0.7 for a metal's p."}, "notes": ["Our DFT code projects the states on free atoms' orbitals, made orthogonal by Löwdin's method, and our own script averages over energy, so counts and shares are approximate.", "A shell's centre is the mean energy of the middle 80% of its filled states, over all its element's atoms, and its marks are the means around their 10% and 90% points. Its count includes its share of the bonds, so a formally empty shell has one too.", "In our tests against measurement (in arXiv:1505.05245 and arXiv:2007.11150), r²SCAN put the d states of Zn and Cd 1.6 to 3.2 eV too high.", "Energies are from the Fermi level, and states are counted down to −17 eV. A shell may have gaps between its marks, so its centre is a mean and needn't be a level. Weight in a distant band can pull a mark far out, and the centre too.", "Densities of states are of both spins, and are converged to about 5%, except beside narrow peaks and in dips. Those at the Fermi level are averaged over about 0.1 eV, so beside a steep edge they take in its tail.", "The empty d shell of Ca is projected on for the shares, and not for the counts.", "The d shell of Ca is wide enough to take in part of the neighbours' states, so its weight at the Fermi level can be too high."], "caution": "Some of these results are doubtful; see the notes after them.", "structure": {"cell": {"a": 4.238, "c": 10.743}, "sites": [["Ca", "2g", 0, 0.5, 0.2425], ["Zn", "1a", 0, 0, 0], ["Zn", "1b", 0.5, 0.5, 0], ["Zn", "1c", 0.5, 0.5, 0.5], ["Zn", "2g", 0, 0.5, 0.8704], ["Ge", "1d", 0, 0, 0.5], ["Ge", "2g", 0, 0.5, 0.6404]], "relaxed_in": "r²SCAN", "starting_structure": "a calculated one from the Alexandria database"}, "values": {"filled_shells": {"Zn 3d": {"electrons_per_atom": 10.0, "centre_eV": -7.5, "lower_mark_eV": -7.9, "upper_mark_eV": -6.9}, "Ge 4s": {"electrons_per_atom": 1.6, "centre_eV": -8.75, "lower_mark_eV": -11.9, "upper_mark_eV": -2.6}, "Ge 4p": {"electrons_per_atom": 3.3, "centre_eV": -3.68, "lower_mark_eV": -8.4, "upper_mark_eV": -0.9}}, "states_at_the_fermi_level_per_eV_per_atom": 0.33, "mean_states_per_eV_per_atom_in_ranges_from_the_fermi_level": {"−1.5 to 0 eV": 0.39, "−0.3 to 0 eV": 0.32, "0 to 0.3 eV": 0.25, "0 to 1.5 eV": 0.33}, "shares_at_the_fermi_level_percent": {"Ge 4p": 27, "Ca 3d": 22, "Ge 4s": 6, "Zn 3d": 1, "the rest": 43}, "states_at_the_fermi_level_per_eV_per_atom_of_its_element": {"Ca 3d": 0.37, "Zn 3d": 0.008, "Ge 4s": 0.067, "Ge 4p": 0.3}}, "ground_state": {"method": "r²SCAN", "program": "our DFT code", "energy_above_hull_meV_per_atom": 135, "magnetic_order": "none"}, "notes_on_the_results": {"notes": ["Within 1.5 eV of the Fermi level the density of states, per eV and atom and averaged over about 0.1 eV, is highest (0.48) at +1.00 eV. Within 1.5 eV of the Fermi level it is lowest (0.19) at +0.25 eV.", "The rest of the states lies in shells that aren't named, such as most elements' outer s, or in no orbital, as between the atoms. At the Fermi level it is so large that the named shells are a poor description. Most metals' empty p shells aren't projected on, so their neighbours' counts and shares take in part of that weight.", "The remaining notes are on the crystal's structure and ground state.", "Another structure of this formula, one from Alexandria in space group Ibam, lies 125 meV per atom below the crystal."]}, "run_times": {"this_property": ["Our DFT code, r²SCAN single point with density of states, 2 runs (10 atoms, 324 k-points, 1,536-point k-mesh for the density of states): 39 to 56 s each on 16 vCPUs (Intel Xeon).", "Of these, the runs added for the analysis of the shells (methods run: r²SCAN) used 10 vCPU-minutes.", "Of these, the runs added for the analysis of the Fermi level (methods run: r²SCAN) used 15 vCPU-minutes.", "A calculation may also rest on runs that weren't added for it."]}}